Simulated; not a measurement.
{"formula": "Ru2MnSi", "space_group": "Fm-3m", "property": "core-level shift in X-ray photoemission", "of": {"line": "Si 2p", "reference": "silicon, in space group 227"}, "method": {"name": "r²SCAN without spin–orbit coupling, with a core electron lifted to the Fermi level on one atom in a supercell of 32 atoms, and the valence electrons relaxed (ΔSCF). Our own script subtracts the reference crystal's result", "program": "VASP 6.6.1, with our DFT code and pydefect 0.10.1 for a charged supercell's images", "known_error": "Our only tests on magnets were ten lines of Fe, Co, Ni, NiO, Co₃Sn₂S₂, CuBi₂O₄ and VN (to which r²SCAN gives moments), of which divalent Cu's lay 1.5 eV below the measured one, and the others from 0.7 below to 0.4 above, while in ionic oxides without moments most lines were about 1 eV too high."}, "notes": ["The spins were started in the crystal's antiferromagnetic order. The reference, silicon, is calculated with no moments allowed, so any shift includes what the moments themselves do.", "The reference is counted from its valence band's top, so the shift is higher than it would be from its Fermi level, by up to its gap. The reference's hole is corrected for its periodic images, and that is subtracted with it.", "A positive shift is a higher binding energy than the reference's. The initial-state part is from the level's depth in the ground state, and the screening part is positive where the hole is screened less well than in the reference. Satellites, vibrations and surfaces are left out.", "The level's depth is from the crystal's own cell, and the screening part from two runs of the supercell with the same settings, with the hole and without. There the hole's atom is a species of its own, and the others may have softer PAW files.", "The reference was calculated at its measured structure.", "The remaining notes are on the crystal's structure and ground state.", "r²SCAN can give a metal moments that are too large, or that the real one lacks, and can choose the wrong order."], "caution": "The crystal's structure or ground state is in some doubt; see the notes after the results.", "structure": {"cell": {"a": 5.883}, "sites": [["Ru", "8c", 0.25, 0.25, 0.25], ["Mn", "4a", 0, 0, 0], ["Si", "4b", 0.5, 0.5, 0.5]], "relaxed_in": "r²SCAN", "starting_structure": "a calculated one from the Materials Cloud three-dimensional crystals database, as copied in the data set Massive Atomic Diversity"}, "values": {"binding_energy_from_the_fermi_level_eV": 99.66, "binding_energy_shift_eV": 0.87, "initial_state_part_eV": 0.94, "screening_part_eV": -0.07, "counted_from": "the Fermi level", "reference_counted_from": "the valence band's top"}, "ground_state": {"method": "r²SCAN", "program": "our DFT code", "energy_above_hull_meV_per_atom": 0, "magnetic_order": "antiferromagnetic"}, "notes_on_the_results": {"notes": ["The remaining notes are on the crystal's structure and ground state.", "In its magnetic order, a distortion shifts atoms by up to 0.01 Å, which is averaged out in the structure that is given."]}, "run_times": {"this_property": ["Our DFT code, r²SCAN DFPT permittivity and Born charges with their ground state (2 atoms, 9×9×9 k-mesh, further k-points of its own for the field's response): 3 s on 4 vCPUs (AMD EPYC).", "pydefect, image-charge correction: 2 s on 4 vCPUs (AMD EPYC).", "Its runs, timed or not, include those on its reference."]}}